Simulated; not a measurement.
{"formula": "V9Se8", "space_group": "P1", "property": "band gap", "method": {"name": "HSE06, without phonons or spin–orbit coupling", "program": "dft", "known_error": "In our tests on 44 magnetic insulators of 3d metals, HSE06 missed the measured gap, mostly an edge of absorption, by 0.7 eV on average, and was usually too wide."}, "notes": ["Whether the gap is direct is judged in the zone of the magnetic cell, which is twice as large as the crystal's primitive cell and folds its bands.", "HSE06 can open a false gap in a magnetic chalcogenide, pnictide or intermetallic compound of V, Cr, Fe, Co or Ni that is really a metal, or make a real gap far too wide: in one of our tests three times the measured one.", "The remaining notes are on the crystal's structure and ground state.", "r²SCAN can choose the wrong magnetic order, or give one to a crystal that really has none."], "values": {"band_gap_eV": 0.8, "gap_type": "indirect", "least_direct_gap_eV": 0.93}, "structure": {"cell": {"a": 6.75, "b": 6.986, "c": 7.318, "alpha": 74.93, "beta": 74.44, "gamma": 88.69}, "sites": [["V", "1a", 0, 0, 0], ["V", "1a", 0.0105, 0.9862, 0.5021], ["V", "1a", 0.178, 0.3723, 0.862], ["V", "1a", 0.2243, 0.3824, 0.3466], ["V", "1a", 0.6702, 0.2269, 0.0262], ["V", "1a", 0.8502, 0.6155, 0.3878], ["V", "1a", 0.8457, 0.6028, 0.8821], ["V", "1a", 0.919, 0.2952, 0.6656], ["V", "1a", 0.9276, 0.3014, 0.2197], ["Se", "1a", 0.136, 0.6364, 0.5542], ["Se", "1a", 0.1389, 0.6446, 0.0562], ["Se", "1a", 0.2633, 0.1175, 0.6501], ["Se", "1a", 0.2693, 0.1106, 0.1577], ["Se", "1a", 0.5895, 0.4897, 0.7298], ["Se", "1a", 0.6051, 0.4985, 0.2244], ["Se", "1a", 0.7232, 0.9568, 0.829], ["Se", "1a", 0.7243, 0.9672, 0.3355]], "relaxed_in": "r²SCAN", "starting_structure": "a guess, made by putting other elements into another crystal's structure, and relaxing or resizing it with learned potentials"}, "ground_state": {"method": "r²SCAN", "program": "dft", "energy_above_hull_meV_per_atom": 97, "band_gap_eV": 0.31, "magnetic_order": "antiferromagnetic"}, "run_times": {"this_property": ["HSE06 single point with band energies (34 atoms, 12 k-points, bands at 5 k-points, spin-polarised): 3.4 min on 32 vCPUs (AMD EPYC).", "PBEsol+U single point, 2 runs (34 atoms, 6 k-points, spin-polarised): 24 to 25 s each on 4 vCPUs (AMD EPYC).", "PBEsol+U search for the lowest filling of the orbitals (34 atoms, 6 k-points, spin-polarised, light settings): 87 s on 16 vCPUs (AMD EPYC).", "HSE06 single point with band energies (34 atoms, 12 k-points, bands at 5 k-points, spin-polarised): 17 min on 32 vCPUs (AMD EPYC).", "Together these used 11 vCPU-hours."]}}